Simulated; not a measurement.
{"film": "Al3Ti", "face": "Al₃Ti(110)", "precursor": "TiCpCl3", "co_reactants": ["Al(C2H5)3"], "abbreviations": {"CpH": "cyclopentadiene, C5H6", "Cp": "cyclopentadienyl, C5H5"}, "about": "A calculated cycle of thermal atomic layer deposition (ALD), in growth on one face of the film itself, so it says nothing of nucleation on another material. Its values are calculated, and use a measurement only where they say so. The precursor and the process may never have been tried, and volatility wasn't calculated. * marks an adsorbed species, (g) a gas and (s) a solid. Formulas show which atoms are joined, and no multiple bonds.", "caveat": "In rev-vdW-DF2's tests of this slab with Cl, CO and an adatom, a finer k-mesh than the energies' moved an energy of adsorption by up to 0.03 eV (1.9%), a wider cell (where the site was the same) by 0.007 eV (0.5%), and more held layers by 0.07 eV (4.5%), where the percentages are of those energies' mean size.", "series": ["Thermal ALD on Al₃Ti(110) with Al(C2H5)3, in which the metal's precursor changes", "Thermal ALD on Al₃Ti(110) from TiCpCl3, in which the co-reactant changes", "Thermal ALD from TiCpCl3 and Al(C2H5)3, in which the film or its face changes"], "conditions": "TiCpCl3 at 10 Pa for 2 s, then Al(C2H5)3 at 100 Pa for 10 s, each followed by 5 s in vacuum. Single Al(C2H5)3 units are in equilibrium with larger molecules, which are taken to land as such units with no barrier.", "method": {"slab": "The slab was cut from the crystal at rev-vdW-DF2's lattice (a = 3.833, c = 8.610 Å), and is 8.1 Å thick, with its lowest 57% of atoms held and Al outermost. In rev-vdW-DF2 it had the lowest surface energy of 23 endings of 9 low-index faces that aren't polar, each in its smallest cell, at chemical potentials midway between those of the film's equilibria with its two neighbouring solids.", "dft": "Plane-wave PAW DFT in our DFT code. Each adsorbed fragment and each step was calculated alone on a slab about 11 to 14 Å wide. Learned potentials proposed poses and paths, and rev-vdW-DF2 gave the structures and the adsorbates' harmonic vibrations. r²SCAN+rVV10, optB88-vdW and RPBE are single points on those. optB88-vdW is close kin to rev-vdW-DF2, so their agreement shows little. RPBE has no dispersion, and can leave a molecule unbound on those structures, which acts as a false barrier to its landing, so its kinetics means little for bulky precursors.", "network": "The steps were listed by rule: the loss of each ligand, the scissions of small fragments, chosen transfers of H and of ligands, and the ways to volatile products. A step outside that list may be faster. A metal complex or silane that any of our cycles doses is taken only in the pose in which it lands, even where a step makes it on the face. Some have a form that is lower by 0.2 to about 2 eV, so such a step can be far too slow. A larger ligand breaks down only by the one or two routes that a rough search with the learned potential PET-MAD found easiest, and takes H in one order. That choice matters: for one Ru precursor, adding other cycles' carbon fragments cut the growth 7 to 600 times, and the precursor's own deposition thousands of times. The co-reactant by itself runs on all this cycle's steps, which depend on the precursor's ligands, so its own deposit, and whether growth counts as self-limited, can differ greatly between cycles on one face.", "rates": "Harmonic transition-state theory, on the adsorbates' own modes less a saddle's lowest, with those under 50 cm⁻¹ raised to that, and ideal gases with their full entropy. There's no tunnelling, and equivalent paths count once. Diffusion and a molecule's landing in its adsorbed state are assumed to have no barrier. An atom joins or leaves a solid, with no barrier, as a bare adatom. On a flat face a lone one usually lies well above the solid, so the last ligand may leave more easily at a real step or island. A metal atom can also do so with one of the face's O, as at a kink, and in a further run with one halogen. Either can give etching, which may or may not be real. Where DFT's layers of a compound film's own elements, or of Al or Zn, gather into islands, atoms also pass straight between those and the solids, which can speed etching as well as growth, though a step's values are a lone adatom's. Other atoms first have to leave theirs.", "simulation": "Our own mean-field rate equations, with 15 sites a nm² and nothing fitted to measurements, ran from the clean face for up to 100 cycles. Residues can go on building up for thousands, so even a growth that isn't marked as still changing may later fall, or stop. By-products never return, one with a metal, Si or B but no C or H leaves no faster than its vapour pressure in that functional allows (where it isn't also a reactant, and the calculated solids and 100 Pa of O2 can make it up; RPBE's is often many powers of ten above the others', and can give false etching), and the face keeps its structure. In a cycle, residues stay on top and block the face, and a solid that their chemical potentials favour is only noted. The precursor was also run by itself, on the steps that all its cycles on this face share, and once more with its metal's carbides, nitrides, oxides and phosphides free to grow and one atomic layer of the film within reach. Any carbon of its own can also become graphite, with no barrier, in a third such run, and in no other. In those three its own O, and its N except on a nitride, are crowded as its other fragments are. No other solid has a surface of its own, so the model can miss the growth of an oxide that ends a real window. The cycles ended sooner only where they repeated exactly, or were very slow to integrate. Any others are marked as still changing if their deposit varied by over 5% plus 0.005 atoms a nm² in the last 30, unless they swing. A swing's mean can depend on the time steps. The metal and each calculated compound of the film's two elements can grow, with no barrier to nucleation or to mixing, though a bare metal atom reaches a compound only through its pure solid, and one atomic layer of the earlier film can react in each cycle, or in the whole of a reactant's run by itself. Many windows rest on that depth. Bare foreign adatoms that are under 1e-20 a site name no solid, unless the face also holds islands of them, or bare carbon chains.", "crowding": "A fragment's binding weakens as in DFT's layers of it, or of one with the same two or more atoms other than H, and steeply beyond the densest, which a small cell can make too sharp for a large ligand. Any other, and NH3, is raised by the layer's spreading pressure times its van der Waals footprint, and if it's volatile by at most its binding. Any attraction in DFT's layers is left out, unless single atoms gather into islands. A gas with a calculated vapour pressure counts as volatile above 1e-4 Pa, a sharp switch that can itself start or stop the growth. Only this cycle's own layers lend their curves, so another cycle on this face may crowd the same fragment differently. A molecule that may lie on top of the layer takes almost no room, so one that evaporates slowly can pile up past a layer. A metal complex's saddle is raised as its reactants are, and any other by the mean of its two sides. There are no hydrogen bonds between unlike species, so NH3 and H2O are hindered too much. In 5678 of our rev-vdW-DF2 calculations of a fragment or a saddle in a layer of another, made after this rule was chosen, the mean rise was 0.52 eV, and 0.80 eV by this rule, whose mean error was 0.50 eV (77% of the rises' mean size). 40% of those layers were of O, CO, Cl or F, and 75% on pure metals. A full layer can jam, since a step's products need their whole size in it, which can give a false lack of growth. Growth can be very sensitive to those sizes: making one residue 7% smaller cut one cycle's a hundredfold, and giving fragments that differ only in H their own sizes, in place of one, moved some onsets by over 200 K, in several functionals alike. The model also assumes that H crowds only H, that bare metal atoms crowd only each other, that a co-reactant's own O, N, halogen, Si, B, Al or Zn species crowd only each other (but for O beside a halide or oxide precursor), and that all the rest crowd each other. In DFT's layers those groups do crowd each other. The assumption stands in for a real layer's defects and for reactions on top of it, so the groups' amounts can add up to more than a real face holds. One further run has a single group. Where a layer was calculated in two cells, and its lone fragment binds more strongly in the wider one than in the narrower, that gain is left out, as is any smaller repulsion."}, "checks_against_measurements": ["This model missed our pass mark against published processes (70% of each outcome right, and temperatures within 50 K, better than guessing their median and 75% in order). So did an earlier version, whose cases guided its changes. It ran at its own doses, on flat faces, and is fitted to no case, but wasn't built blind to any. Growth counted, self-limited or not, at any temperature that the paper tried, unless one foreign solid stayed favoured. The figures are rev-vdW-DF2's. Its new cases are too few for a pass. Of 6 processes that grew the metal, it grew it in 3, but all of those are just old cases with one more dose. In 6 that grew an oxide or a nitride, it grew no metal, but nothing else either. For 7 precursors, its temperatures of decomposition were a mean 219 K from the published ones (42% of the absolute temperature; +162 K with its sign), or 120 K (23%; +40 K) if their carbon can become graphite, against 85 K for guessing their median. Many of the published ones are only upper bounds, and one is disputed. On the old cases, which are no test of the changes, it grew the metal in 19 of the 24 that did (RPBE in 4, and rev-vdW-DF2 in 2 if every adsorbate crowds every other), and wrongly in 3 of the 11 that didn't. It was off by 78 K (16%; +58 K) in 18 lowest reported temperatures of growth, against 47 K for guessing, and by 267 K (50%; +255 K) in 8 of decomposition, or 126 K (24%; +37 K) with graphite, against 86 K. Temperatures outside 50 to 650 °C count as those ends, and without graphite 9 of the 15 precursors didn't decompose below 650 °C. Most of the processes that grew the metal burn the ligands of Ru, Rh or Ir, and none confirms the model's growth from a chloride, or of a silicide or an aluminide.", "Against the tabulated enthalpies of 26 whole reactions of 12 precursors (halides, carbonyls and RuO₄), for each molecule of precursor, the mean absolute error was 1.57 eV (47% of the mean size) in rev-vdW-DF2, 1.59 (47%) in r²SCAN+rVV10, 1.94 (57%) in optB88-vdW and 1.76 (52%) in RPBE. Every one was too far uphill in every method, so the methods' spread doesn't show this error. VASP repeated three of them in all but RPBE, and was a further 0.05 to 0.36 eV uphill (2% to 13% of the error). In rev-vdW-DF2, 93 differences between them of over 0.3 eV (5.1 on average) were 15% off, and 95% had the right sign. So rev-vdW-DF2 missed our pass mark (0.5 eV and 15%). For 3 that burn two precursors' ligands, the mean absolute error was 5.53 eV (8.9% of the mean size) in rev-vdW-DF2, 4.46 (7.1%) in r²SCAN+rVV10, 5.67 (9.1%) in optB88-vdW and 4.88 (7.8%) in RPBE. So rev-vdW-DF2 missed our pass mark (the same).", "Against 15 barriers of small molecules on Ru, Rh, Ir and NiAl, derived from measurements (three are those of functionals that match molecular beams, one of them RPBE), the mean absolute error was 0.41 eV (46% of the mean size) in rev-vdW-DF2, 0.50 (55%) in r²SCAN+rVV10, 0.35 (39%) in optB88-vdW and 0.16 (18%) in RPBE. On average rev-vdW-DF2 put the 7 from the gas 0.56 eV (77%) too low, the 5 splittings on the surface 0.29 eV (31%) too low and the 3 recombinations 0.28 eV (22%) too high. In rev-vdW-DF2, 29 differences between them of over 0.2 eV (0.87 on average) were 58% off, and 86% had the right sign. So rev-vdW-DF2 missed our pass mark (0.2 eV and 25%, with differences under 50% off and 85% right in sign). RPBE met it. Trends between faces are barely tested. No measured case had a halogen, a precursor or a large ligand, or was on Mo or a silicide.", "Against 9 binding energies of H, O and small molecules on Ru, Rh and Ir, derived from measurements, the mean absolute error was 0.33 eV (29% of the mean size) in rev-vdW-DF2, 0.49 (43%) in r²SCAN+rVV10, 0.33 (29%) in optB88-vdW and 0.29 (25%) in RPBE. In rev-vdW-DF2, all of them were too strong. RPBE's error is mostly that of NH₃ and two alkanes, which it binds too weakly or not at all. In rev-vdW-DF2, 7 differences between them of over 0.2 eV (0.61 on average) were 25% off, and 100% had the right sign. So rev-vdW-DF2 missed our pass mark (0.2 eV and 25%, with differences under 50% off and 85% right in sign). Trends between faces are barely tested. No measured case had a halogen, a precursor or a large ligand, or was on Mo or a compound."], "this_network": {"fragments": 67, "steps": {"with a saddle": 86, "with no saddle on their lowest proposed path": 5, "with an estimated top": 7, "dropped, since a fragment of theirs falls apart by itself": 1}, "layers": 13}, "how_steps_are_given": "Each functional's list is the reaction energy and the barrier (electronic, in eV), and log10 of the rate constant per second at 200, 300 and 400 °C. All are for the bare face, and count from reactants that lie apart, so crowding changes them. A rate is the constant times each reactant's coverage, and a landing's is for one site at its dose's pressure. The bonds and the prefactor are rev-vdW-DF2's, and the prefactor goes with the electronic barrier at 300 °C. The lists of fastest steps rank only scissions, chosen transfers and desorption, and not additions or most other reverse steps, which may be faster.", "cycle": {"simulation": "rev-vdW-DF2's at 400 °C", "outcome": "no growth of Al3Ti, with solid TiC favoured", "route": "A closed route for one unit of film, which doesn't run at any useful rate. It's pieced together from the commonest steps in any of that simulation's cycles, with a preference for taking up a co-reactant and for ordinary by-products.", "net": {"reaction": "TiCpCl3(g) + 5 Al(C2H5)3(g) → Al3Ti(s) + AlCp(g) + AlCl3(g) + 15 C2H4(g) + 15/2 H2(g)", "electronic energy, and free energy at 200, 300 and 400 °C with each gas at 1 bar, in eV": {"rev-vdW-DF2": [14.25, 0.79, -1.56, -3.89], "r²SCAN+rVV10": [16.12, 2.66, 0.31, -2.01], "optB88-vdW": [14.53, 1.07, -1.28, -3.6], "RPBE": [12.26, -1.2, -3.55, -5.88]}, "agreement": "The functionals disagree on the sign at 300 °C, where they differ by up to 3.86 eV, or 230% of its mean size.", "by_other_methods": {"about": "Enthalpy at 298 K, partly from measurement. The gases and the solid's free atoms are in each method, in Gaussians, with rev-vdW-DF2's vibrations. The atoms condense by their elements' measured enthalpies of sublimation (CRC Handbook, 2000), and a compound forms from its elements in rev-vdW-DF2. It has no spin–orbit coupling, whose lowering of a heavy atom would put deposition further downhill. No rate or simulation uses it. Against the tabulated enthalpies of 12 reductions of gaseous halides and oxides by H₂, the mean absolute error was 0.46 eV (20% of the mean size) in ωB97M-V, 0.55 (23%) in ωB97M(2) and 0.35 (15%) in CCSD(T). So ωB97M-V missed our pass mark (0.5 eV and 15%). On the 26 reactions by which the slabs' methods were checked, the mean absolute error was 0.72 eV (21% of the mean size) in ωB97M-V, 0.85 (25%) in ωB97M(2) and 0.32 (9.4%) in CCSD(T). On the 3 that burn ligands, the mean absolute error was 1.68 eV (2.7% of the mean size) in ωB97M-V, 1.68 (2.7%) in ωB97M(2) and 0.32 (2.1%) in CCSD(T) (on the 1 that gave a value). No scored case had Rh or Ir.", "enthalpy_at_25_°C_eV": {"CCSD(T)": 11.97, "ωB97M-V": 12.46, "ωB97M(2)": 12.91}}}, "doses": [{"dose": "TiCpCl3", "sum": "3/2 Al3Ti(s) + TiCpCl3(g) → 5/2 TiAl(s) + AlCp(g) + AlCl3(g)", "steps": [{"step": "TiCpCl3(g) → TiCpCl3*", "rev-vdW-DF2": [-0.92, 0.0, 3.7, 3.7, 3.7], "r²SCAN+rVV10": [-1.12, 0.0, 3.7, 3.7, 3.7], "optB88-vdW": [-1.07, 0.0, 3.7, 3.7, 3.7], "RPBE": [-0.1, 0.0, 0.4, 0.4, 0.5]}, {"step": "TiCpCl3* → TiCpCl2* + Cl*", "rev-vdW-DF2": [-0.87, 8.9, 9.5, 9.9], "r²SCAN+rVV10": [-0.87, 0.4, 7.8, 8.6, 9.1], "optB88-vdW": [-0.75, 9.0, 9.5, 9.9], "RPBE": [-0.43, 0.58, 5.9, 7.0, 7.7], "bonds_at_the_saddle": "Ti–Cl 3.10 Å", "log10_prefactor": 12.1}, {"step": "TiCpCl2* → TiCl2* + (Cp)*", "note": "Its top is the highest of several saddles.", "rev-vdW-DF2": [0.8, 1.39, -0.5, 2.1, 3.8], "r²SCAN+rVV10": [0.93, 1.55, -2.1, 0.7, 2.7], "optB88-vdW": [0.78, 1.34, 0.1, 2.6, 4.3], "RPBE": [0.69, 1.27, 0.8, 3.1, 4.7], "bonds_at_the_saddle": "Ti–C 3.95 Å", "log10_prefactor": 14.3}, {"step": "TiCl2* → TiCl* + Cl*", "rev-vdW-DF2": [0.64, 0.84, 4.1, 5.6, 6.7], "r²SCAN+rVV10": [0.57, 0.79, 4.5, 6.0, 7.0], "optB88-vdW": [0.64, 0.84, 4.1, 5.6, 6.7], "RPBE": [0.4, 0.66, 5.9, 7.2, 8.0], "bonds_at_the_saddle": "Ti–Cl 3.15 Å", "log10_prefactor": 13.0}, {"step": "TiCl* → Ti* + Cl*", "rev-vdW-DF2": [0.92, 0.99, 1.9, 3.7, 5.0], "r²SCAN+rVV10": [1.03, 1.12, 0.5, 2.6, 4.0], "optB88-vdW": [0.92, 0.97, 2.1, 3.9, 5.2], "RPBE": [1.07, 1.11, 0.6, 2.7, 4.1], "bonds_at_the_saddle": "Ti–Cl 3.93 Å", "log10_prefactor": 12.4}, {"step": "Ti* → Ti(s)", "reaction_energy_eV": {"rev-vdW-DF2": -0.8, "r²SCAN+rVV10": -0.58, "optB88-vdW": -0.79, "RPBE": -0.67}}, {"step": "1/2 Al3Ti(s) → 1/2 TiAl(s) + Al*", "times": "3", "reaction_energy_eV": {"rev-vdW-DF2": 0.42, "r²SCAN+rVV10": 0.49, "optB88-vdW": 0.39, "RPBE": 0.41}}, {"step": "Al* + (Cp)* → Al(Cp)*", "rev-vdW-DF2": [-0.42, 0.37, 8.6, 9.3, 9.7], "r²SCAN+rVV10": [-0.59, 0.39, 8.4, 9.1, 9.6], "optB88-vdW": [-0.38, 0.39, 8.4, 9.1, 9.6], "RPBE": [-0.54, 0.38, 8.5, 9.2, 9.7], "bonds_at_the_saddle": "Al–C 2.56 Å", "log10_prefactor": 12.5}, {"step": "Al(Cp)* → AlCp(g)", "rev-vdW-DF2": [1.94, 1.94, -3.7, -0.3, 2.1], "r²SCAN+rVV10": [2.32, 2.32, -7.8, -3.7, -0.8], "optB88-vdW": [1.86, 1.86, -2.8, 0.4, 2.7], "RPBE": [1.3, 1.3, 3.1, 5.3, 6.8], "log10_prefactor": 16.7}, {"step": "Ti(s) + Al* → TiAl(s)", "reaction_energy_eV": {"rev-vdW-DF2": -0.86, "r²SCAN+rVV10": -0.98, "optB88-vdW": -0.83, "RPBE": -0.83}}, {"step": "Al* + Cl* → AlCl*", "rev-vdW-DF2": [-0.28, 0.4, 8.4, 9.2, 9.7], "r²SCAN+rVV10": [-0.35, 0.49, 7.5, 8.4, 9.0], "optB88-vdW": [-0.28, 0.39, 8.5, 9.2, 9.7], "RPBE": [-0.33, 0.39, 8.5, 9.2, 9.7], "bonds_at_the_saddle": "Al–Cl 2.77 Å", "log10_prefactor": 12.7}, {"step": "AlCl* + Cl* → AlCl2*", "rev-vdW-DF2": [-0.34, 0.02, 12.2, 12.2, 12.2], "r²SCAN+rVV10": [-0.35, 0.05, 11.9, 12.0, 12.0], "optB88-vdW": [-0.34, 0.02, 12.2, 12.2, 12.3], "RPBE": [-0.27, 0.07, 11.7, 11.8, 11.9], "bonds_at_the_saddle": "Al–Cl 3.19 Å", "log10_prefactor": 12.4}, {"step": "AlCl2* + Cl* → AlCl3*", "rev-vdW-DF2": [-0.2, 0.04, 11.8, 11.9, 11.9], "r²SCAN+rVV10": [-0.23, 0.05, 11.6, 11.7, 11.8], "optB88-vdW": [-0.22, 0.03, 11.8, 11.9, 11.9], "RPBE": [-0.14, 0.11, 11.0, 11.2, 11.4], "bonds_at_the_saddle": "Al–Cl 3.10 Å", "log10_prefactor": 12.2}, {"step": "AlCl3* → AlCl3(g)", "rev-vdW-DF2": [2.06, 2.06, -4.8, -1.2, 1.4], "r²SCAN+rVV10": [2.14, 2.14, -5.7, -1.9, 0.8], "optB88-vdW": [2.05, 2.05, -4.6, -1.0, 1.5], "RPBE": [1.22, 1.22, 4.2, 6.3, 7.7], "log10_prefactor": 17.0}]}, {"dose": "Al(C2H5)3", "sum": "5/2 TiAl(s) + 5 Al(C2H5)3(g) → 5/2 Al3Ti(s) + 15 C2H4(g) + 15/2 H2(g)", "steps": [{"step": "Al(C2H5)3(g) → Al(C2H5)* + 2 C2H5*", "times": "5", "note": "No minimum was found for Al(C2H5)3*, whose pieces stand for it.", "rev-vdW-DF2": [-1.29, 0.0, 4.9, 4.8, 4.8], "r²SCAN+rVV10": [-1.32, 0.0, 4.9, 4.8, 4.8], "optB88-vdW": [-1.29, 0.0, 4.9, 4.8, 4.8], "RPBE": [-0.41, 0.0, 4.8, 4.3, 3.9]}, {"step": "Al(C2H5)* → Al* + C2H5*", "times": "5", "rev-vdW-DF2": [0.48, 1.06, 1.4, 3.3, 4.7], "r²SCAN+rVV10": [0.59, 1.08, 1.2, 3.1, 4.5], "optB88-vdW": [0.45, 1.06, 1.3, 3.3, 4.6], "RPBE": [0.52, 1.23, -0.4, 1.8, 3.4], "bonds_at_the_saddle": "Al–C 2.48 Å", "log10_prefactor": 12.6}, {"step": "C2H5* → C2H4* + H*", "times": "15", "rev-vdW-DF2": [0.53, 1.28, 0.5, 2.6, 4.1], "r²SCAN+rVV10": [0.55, 1.33, -0.1, 2.1, 3.7], "optB88-vdW": [0.56, 1.34, -0.2, 2.0, 3.6], "RPBE": [0.93, 1.48, -1.6, 0.9, 2.7], "bonds_at_the_saddle": "C–H 1.63 Å", "log10_prefactor": 13.9}, {"step": "C2H4* → C2H4(g)", "times": "15", "rev-vdW-DF2": [0.48, 0.48, 12.0, 12.8, 13.1], "r²SCAN+rVV10": [0.52, 0.52, 11.6, 12.5, 13.1], "optB88-vdW": [0.5, 0.5, 11.8, 12.6, 13.1], "RPBE": [-0.17, 0.0, 13.0, 13.1, 13.1], "log10_prefactor": 17.0}, {"step": "1/2 TiAl(s) + Al* → 1/2 Al3Ti(s)", "times": "5", "reaction_energy_eV": {"rev-vdW-DF2": -0.42, "r²SCAN+rVV10": -0.49, "optB88-vdW": -0.39, "RPBE": -0.41}}, {"step": "2 H* → H2*", "times": "15/2", "note": "Its top is the highest of several saddles.", "rev-vdW-DF2": [0.25, 0.7, 6.2, 7.6, 8.6], "r²SCAN+rVV10": [0.32, 0.78, 5.4, 7.0, 8.1], "optB88-vdW": [0.21, 0.68, 6.4, 7.8, 8.8], "RPBE": [-0.02, 0.54, 7.9, 9.1, 9.9], "bonds_at_the_saddle": "H–H 0.78 Å", "log10_prefactor": 13.8}, {"step": "H2* → H2(g)", "times": "15/2", "rev-vdW-DF2": [0.05, 0.05, 11.3, 11.2, 11.1], "r²SCAN+rVV10": [0.05, 0.05, 11.3, 11.2, 11.2], "optB88-vdW": [0.06, 0.06, 11.1, 11.1, 11.0], "RPBE": [-0.01, 0.0, 11.9, 11.8, 11.6], "log10_prefactor": 11.7}]}]}, "competing_reactions": {"fastest_steps_of_each_reactant_and_ligand": {"TiCpCl3*": [{"step": "TiCpCl3* + Al(C2H5)2* → TiCpCl2* + Al(C2H5)2Cl*", "rev-vdW-DF2": [-0.88, 0.0, 11.9, 11.7, 11.6], "r²SCAN+rVV10": [-0.87, 0.0, 11.1, 11.0, 11.0], "optB88-vdW": [-0.79, 0.0, 11.7, 11.5, 11.5], "RPBE": [-0.35, 0.5, 5.7, 6.6, 7.2], "bonds_at_the_saddle": "Ti–Cl 3.11 Å, Al–Cl 2.96 Å", "log10_prefactor": 11.7}, {"step": "TiCpCl3* → TiCpCl2* + Cl*", "values": "as above"}, {"step": "TiCpCl3* → TiCpCl3(g)", "rev-vdW-DF2": [0.92, 0.92, 7.6, 9.1, 10.2], "r²SCAN+rVV10": [1.12, 1.12, 5.5, 7.4, 8.7], "optB88-vdW": [1.07, 1.07, 6.1, 7.9, 9.1], "RPBE": [0.1, 0.1, 13.0, 13.1, 13.1], "log10_prefactor": 17.3}], "(Cp)*": [{"step": "(Cp)* → cyclo[CCHCHCHCH]* + H*", "rev-vdW-DF2": [0.5, 1.02, 3.6, 5.2, 6.3], "r²SCAN+rVV10": [0.49, 1.0, 3.8, 5.3, 6.4], "optB88-vdW": [0.48, 1.1, 2.7, 4.4, 5.6], "RPBE": [0.67, 1.22, 1.5, 3.4, 4.8], "bonds_at_the_saddle": "C–H 1.64 Å", "log10_prefactor": 14.1}], "C2H5*": [{"step": "C2H5* → CH3CH* + H*", "rev-vdW-DF2": [0.23, 1.03, 3.0, 4.6, 5.7], "r²SCAN+rVV10": [0.23, 1.01, 3.2, 4.7, 5.9], "optB88-vdW": [0.26, 1.13, 1.9, 3.7, 5.0], "RPBE": [0.58, 1.39, -0.8, 1.5, 3.1], "bonds_at_the_saddle": "C–H 1.70 Å", "log10_prefactor": 13.6}, {"step": "C2H5* → C2H4* + H*", "values": "as above"}, {"step": "C2H5* → CH2* + CH3*", "rev-vdW-DF2": [0.15, 1.63, -3.5, -0.7, 1.4], "r²SCAN+rVV10": [0.12, 1.63, -3.5, -0.6, 1.4], "optB88-vdW": [0.11, 1.68, -4.1, -1.1, 1.0], "RPBE": [0.33, 1.9, -6.3, -3.0, -0.6], "bonds_at_the_saddle": "C–C 2.20 Å", "log10_prefactor": 13.7}]}, "the_precursor_alone": {"about": "One dose and purge of the precursor on the clean face at 400 °C, in rev-vdW-DF2's simulation.", "gases_given_off_less_taken_up_per_nm2": {"H2(g)": 3.6, "TiCpCl3(g)": -3.5, "AlCl3(g)": 2.1, "TiCl4(g)": 0.91, "AlCp(g)": 0.51, "AlCl(g)": 0.49, "TiCl3(g)": 0.0071}, "left_on_each_nm2": {"CCC*": 1.8, "Ti(cyclo[CCHCHCHCH])*": 1.5, "C*": 0.23}, "one_of_its_routes": "Al3Ti(s) + TiCpCl3(g) → TiAl2(s) + Ti(cyclo[CCHCHCHCH])* + AlCl3(g) + 1/2 H2(g)", "steps": [{"step": "TiCpCl3(g) → TiCpCl3*", "values": "as above"}, {"step": "TiCpCl3* → TiCpCl2* + Cl*", "values": "as above"}, {"step": "TiCpCl2* → TiCpCl* + Cl*", "rev-vdW-DF2": [0.21, 0.3, 9.8, 10.3, 10.7], "r²SCAN+rVV10": [0.38, 0.38, 9.6, 10.1, 10.6], "optB88-vdW": [0.24, 0.31, 9.7, 10.3, 10.7], "RPBE": [0.15, 0.25, 10.3, 10.7, 11.1], "bonds_at_the_saddle": "Ti–Cl 3.31 Å", "log10_prefactor": 13.0}, {"step": "TiCpCl* → Ti(Cp)* + Cl*", "rev-vdW-DF2": [0.14, 0.38, 8.8, 9.6, 10.1], "r²SCAN+rVV10": [-0.07, 0.21, 10.7, 11.1, 11.3], "optB88-vdW": [0.13, 0.36, 9.0, 9.7, 10.2], "RPBE": [-0.11, 0.28, 10.0, 10.5, 10.9], "bonds_at_the_saddle": "Ti–Cl 3.29 Å", "log10_prefactor": 12.9}, {"step": "Ti(Cp)* → Ti(cyclo[CCHCHCHCH])* + H*", "rev-vdW-DF2": [0.64, 1.7, -4.1, -1.2, 0.8], "r²SCAN+rVV10": [0.74, 1.96, -6.8, -3.5, -1.1], "optB88-vdW": [0.63, 1.76, -4.7, -1.8, 0.3], "RPBE": [0.93, 1.9, -6.2, -3.0, -0.7], "bonds_at_the_saddle": "C–H 1.62 Å", "log10_prefactor": 13.7}, {"step": "2 H* → H2*", "times": "1/2", "values": "as above"}, {"step": "H2* → H2(g)", "times": "1/2", "values": "as above"}, {"step": "Al3Ti(s) → TiAl2(s) + Al*", "reaction_energy_eV": {"rev-vdW-DF2": 0.32, "r²SCAN+rVV10": 0.39, "RPBE": 0.32}}, {"step": "Al* + Cl* → AlCl*", "values": "as above"}, {"step": "AlCl* + Cl* → AlCl2*", "values": "as above"}, {"step": "AlCl2* + Cl* → AlCl3*", "values": "as above"}, {"step": "AlCl3* → AlCl3(g)", "values": "as above"}]}, "by_thermodynamics": {"about": "Each reactant's most favourable overall reaction by itself or with the film, whatever its rate, among the calculated solids and this network's gases, by rev-vdW-DF2's free energy at 300 °C.", "TiCpCl3": {"reaction": "4 Al3Ti(s) + TiCpCl3(g) → AlCl3(s) + 5 TiC(s) + 11 Al(s) + 5/2 H2(g)", "electronic energy, and free energy at 200, 300 and 400 °C with each gas at 1 bar, in eV": {"rev-vdW-DF2": [-3.36, -4.58, -4.71, -4.83], "r²SCAN+rVV10": [-3.48, -4.7, -4.83, -4.95], "optB88-vdW": [-3.68, -4.91, -5.03, -5.16], "RPBE": [-0.42, -1.65, -1.77, -1.9]}, "agreement": "The functionals agree on the sign at 300 °C, where they differ by up to 3.26 eV, or 80% of its mean size."}, "Al(C2H5)3": {"reaction": "6 Al3Ti(s) + Al(C2H5)3(g) → 6 TiC(s) + 19 Al(s) + 15/2 H2(g)", "electronic energy, and free energy at 200, 300 and 400 °C with each gas at 1 bar, in eV": {"rev-vdW-DF2": [-0.01, -5.24, -5.99, -6.75], "r²SCAN+rVV10": [0.39, -4.83, -5.59, -6.35], "optB88-vdW": [0.03, -5.2, -5.95, -6.71], "RPBE": [2.51, -2.72, -3.47, -4.23]}, "agreement": "The functionals agree on the sign at 300 °C, where they differ by up to 2.52 eV, or 48% of its mean size."}}, "decomposition_in_the_gas": {"method": "Single points in Gaussian bases in our DFT code, on PBE0-D3(BJ) structures, for the single steps that a search with the learned potential OrbMol-v2 found likeliest. Saddles have transition-state theory's rates, and bonds that break without one a ceiling, from rejoining at every collision. The rates are for 10 Pa of the vapour in 100 Pa of N2, and are forward ones alone, so less is lost where the products rejoin. Surfaces, chains and routes of several steps aren't counted, and can be far faster. Against 5 measured rates of silanes' and aluminium alkyls' eliminations at high pressure, the rates were off by a mean factor of 18.1 in ωB97M-V, 19.8 in PBE0-D3(BJ) and 86.0 in r²SCAN-D4. As free-energy barriers, in ωB97M-V, 8 differences between them of over 0.2 eV (0.68 on average) were 29% off, and 100% had the right sign. So ωB97M-V missed our pass mark (tenfold, with differences under 50% off and 85% right in sign). No transition metal's rate was checked, nor the slowing at low pressure. These rates aren't in the simulation.", "TiCpCl3": {"fastest_at_400_°C": "TiCpCl3 → TiCl3 + Cp", "doubts": ["Some of these results are doubtful; see the notes after them."], "log10 of a ceiling on the calculated channels' forward rate per second at 200, 300 and 400 °C": {"ωB97M-V": [-12.3, -6.8, -3.0], "PBE0-D3(BJ)": [-13.6, -7.9, -3.9], "r²SCAN-D4": [-15.0, -9.1, -4.9], "ωB97M(2)": [-17.0, -10.7, -6.3], "CCSD(T)": [-16.8, -10.5, -6.1]}, "notes_on_the_results": {"doubts": ["ωB97M-V's energy of TiCpCl3 → TiCl3 + Cp is 40 kJ/mol below CCSD(T)'s 346 (both electronic), so the main value is unsure."]}}, "Al(C2H5)3": {"fastest_at_400_°C": "Al(C2H5)3 → AlH(C2H5)2 + C2H4", "log10 of the calculated channels' forward rate per second at 200, 300 and 400 °C": {"ωB97M-V": [-1.5, 1.0, 2.8], "PBE0-D3(BJ)": [-0.8, 1.6, 3.3], "r²SCAN-D4": [0.5, 2.6, 4.2], "ωB97M(2)": [-2.0, 0.6, 2.4], "CCSD(T)": [-1.8, 0.8, 2.6]}}}}, "simulated_growth": {"about": "Simulated every 25 °C. Growth is the metal's atoms a nm² in the last cycle, and counts from 0.15. It's unlimited, as in chemical vapour deposition, if it's over 30 or if a dose of the precursor by itself still deposits over a quarter as much after 200 to 1,900 s of it, on the shared steps, which lack any traps or routes that this cycle's add. That deposit may then still be changing, by tenfold or more. What one reactant deposits otherwise is named at about that share, and etching is a net loss of the metal. Such rates assume an endless supply of gas. Self-limited growth needn't be saturated, since the cycle may clear the residues that stop a reactant by itself. A window is where growth is self-limited, the metal's share of the deposit is within 9 at.% of the film's, the precursor doesn't go on depositing with its residues, and no foreign solid is named. One is named only if it's favoured at the end of every dose (in unlimited growth, of the precursor's), among the elements and the incomplete set of compounds, nearly all binary, that were calculated. The face also has to hold over one atom a nm² of each of its foreign elements, even if only in whole ligands, so a solid may be favoured within a window too. Of several, the one that gains most for each of its atoms is named, though another may be more stable. All four functionals put every checked deposition from a halide, a carbonyl or RuO4 too far uphill, by about half of its enthalpy's mean size, so a lack of growth, or etching, may be false even where they agree.", "doubt": "The precursor's carbon has no sink in the model's main runs, so any that stays shuts the face, and limits the growth by assumption. A lack of deposition by the precursor alone, or a window's upper end, is therefore no sign that it's stable. In the other limit, if its carbon can also become graphite with no barrier, which may be too easy, the precursor alone first goes on depositing at 350 °C in rev-vdW-DF2. Only bare C atoms and chains become graphite, so any other fragments can jam the face, and delay that by over 100 K.", "rev-vdW-DF2": {"outcomes": {"50 to 650 °C": "no growth of Al3Ti, with solid TiC favoured"}, "°C": [100, 150, 200, 250, 300, 350, 400], "Ti in a cycle": [0, 0, 0, 0, 0, 0, 0], "Al in a cycle": [0, 0, 0, 0, 0, 0, 0], "Ti from the precursor alone, with no sink for its carbon": [0, 0, 0, 0, 0, 0.028, 0], "Ti from the precursor alone, if its residues can form solids, and its carbon graphite, with no barrier": [0, 0, 0, 0, 0, 0.22, 6.1], "C left in broken ligands by its first dose": [0, 0, 0.53, 1.9, 6.0, 11, 13], "at_400_°C_where_the_cycles_give_no_growth": {"left_on_each_nm2": {"CCC*": 5.4, "Al(C2H5)*": 1.1}}}, "r²SCAN+rVV10": {"outcomes": {"50 to 650 °C": "no growth of Al3Ti, with solid TiC favoured"}, "°C": [100, 150, 200, 250, 300, 350, 400], "Ti in a cycle": [0, 0, 0, 0, 0, 0.0083, 0], "Al in a cycle": [0, 0, 0, 0, 0, 0.0089, 0], "Ti from the precursor alone, with no sink for its carbon": [0, 0, 0, 0, 0, 0, 0.013], "Ti from the precursor alone, if its residues can form solids, and its carbon graphite, with no barrier": [0, 0, 0, 0, 0, 0.01, 1.2], "still_changing_in_the_last_cycle": "375 °C", "C left in broken ligands by its first dose": [0, 0, 0, 1.1, 2.3, 7.0], "at_400_°C_where_the_cycles_give_no_growth": {"left_on_each_nm2": {"CCC*": 5.4, "Al(C2H5)*": 0.42}, "most_limiting_step": "None was confirmed. Making C2H5* → C2H4* + H* ten times faster both ways raises the growth a few cycles later from 4.6e-08 to 1.5e-07, the most of 20 tried that pile up no residue, but that gain fades. Over the last 20 of 200 more cycles the mean growth is 1.9e-08 with that haste, and 9.4e-09 without. No other step was followed so long."}}, "optB88-vdW": {"outcomes": {"50 to 650 °C": "no growth of Al3Ti, with solid TiC favoured"}, "°C": [100, 150, 200, 250, 300, 350, 400], "Ti in a cycle": [0, 0, 0, 0, 0.0062, 0, 0], "Al in a cycle": [0, 0, 0, 0, 0, 0, 0], "Ti from the precursor alone, with no sink for its carbon": [0, 0, 0, 0, 0.0059, 0.009, 0], "Ti from the precursor alone, if its residues can form solids, and its carbon graphite, with no barrier": [0, 0, 0, 0, 0.01, 0.25, 6.7], "C left in broken ligands by its first dose": [0, 0.0061, 0.47, 0.91, 3.7, 9.8, 14], "at_400_°C_where_the_cycles_give_no_growth": {"left_on_each_nm2": {"CCC*": 5.4, "Al(C2H5)*": 0.67, "Al(C2H5)2*": 0.1}}}, "RPBE": {"outcomes": {"50 to 150 °C": "no growth of Al3Ti, with solid TiC favoured", "175 to 200 °C": "no growth of Al3Ti", "225 °C": "no growth of Al3Ti, with solid TiC favoured", "250 to 650 °C": "no growth of Al3Ti, with solid C favoured"}, "°C": [100, 150, 200, 250, 300, 350, 400], "Ti in a cycle": [0, 0, 0, 0, 0, 0, 0], "Al in a cycle": [0, 0, 0, 0, 0, 0.07, 0], "Ti from the precursor alone, with no sink for its carbon": [0, 0, 0, 0, 0, 0, 0], "Ti from the precursor alone, if its residues can form solids, and its carbon graphite, with no barrier": [0, 0, 0, 0, 0, 0, 0], "still_changing_in_the_last_cycle": "325 to 375 °C", "C left in broken ligands by its first dose": [0, 0, 0, 0, 0, 0, 0], "at_400_°C_where_the_cycles_give_no_growth": {"left_on_each_nm2": {"Al*": 9.4, "CCC*": 5.3, "Al(C2H5)*": 1.1}}}, "rev-vdW-DF2, if every adsorbate crowds every other": {"50 to 650 °C": "no growth of Al3Ti, with solid TiC favoured"}, "rev-vdW-DF2, if a metal atom can join or leave the film with one halogen, as at a kink": {"50 to 650 °C": "no growth of Al3Ti, with solid TiC favoured"}}, "one_simulated_cycle": {"about": "Cycle 100 of rev-vdW-DF2's simulation at 400 °C, on each nm². Only the largest amounts are given.", "doses": [{"dose": "TiCpCl3", "gases_given_off_less_taken_up": {}, "left_after_its_purge": {"CCC*": 5.4, "Al(C2H5)*": 1.1}, "change_in_solids": {}}, {"dose": "Al(C2H5)3", "gases_given_off_less_taken_up": {}, "left_after_its_purge": {"CCC*": 5.4, "Al(C2H5)*": 1.1}, "change_in_solids": {}}]}, "simulated_window_up_to_400_°C": {"rev-vdW-DF2": "none", "r²SCAN+rVV10": "none", "optB88-vdW": "none", "RPBE": "none", "agreement": "No functional has one.", "rev-vdW-DF2, if every adsorbate crowds every other": "none", "rev-vdW-DF2, if a metal atom can join or leave the film with one halogen, as at a kink": "none"}}